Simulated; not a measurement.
{"formula": "MgPd6Cu2", "space_group": "P-3m1", "property": "Bader charges", "method": {"name": "r²SCAN, with Bader's analysis of the density", "program": "our DFT code", "known_error": "In our tests on over 100 crystals, our DFT code's and VASP's mean charges of an element differed by 0.01 e in the median, and by about 0.3 e at most, in perchlorates, where our DFT code's match a calculation with all the electrons."}, "notes": ["Sites are numbered by element in the order of the structure's list, and are given only where an element's atoms differ by 0.05 e or more.", "A Bader charge is not an oxidation state: in a salt it's usually smaller, and in an alloy it also counts how the atoms share the space.", "Our own script averages the atoms' charges, and gives any maximum of the density on a bond between two like atoms of a non-metal or metalloid to those atoms.", "Electrons between the atoms, as in an electride, count as an atom's unless the density has a maximum there."], "values": {"mean_charges_e": {"Mg": 1.6, "Pd": -0.33, "Cu": 0.19}, "charges_of_unlike_sites_e": {"Pd1": -0.31, "Pd2": -0.6, "Pd3": -0.09}, "mean_basin_volumes_Å3": {"Mg": 5.1, "Pd": 16.7, "Cu": 11.8}}, "structure": {"cell": {"a": 4.339, "c": 7.907}, "sites": [["Mg", "1a", 0, 0, 0], ["Pd", "2c", 0, 0, 0.3236], ["Pd", "2d", "1/3", "2/3", 0.1093], ["Pd", "2d", "1/3", "2/3", 0.451], ["Cu", "2d", "1/3", "2/3", 0.7763]], "relaxed_in": "r²SCAN", "starting_structure": "a calculated one from the Alexandria database"}, "ground_state": {"method": "r²SCAN", "program": "our DFT code", "energy_above_hull_meV_per_atom": 58, "magnetic_order": "none"}, "notes_on_the_results": {"notes": ["The remaining notes are on the crystal's structure and ground state.", "Another structure of this formula, one from Alexandria in space group P4_2/mnm, lies 33 meV per atom below the crystal."]}, "run_times": {"this_property": ["Our DFT code, r²SCAN single point with Bader charges (9 atoms, 972 k-points): 49 s on 4 vCPUs (Intel Xeon)."]}}